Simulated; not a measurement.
{"formula": "RuSi", "space_group": "P2_13", "property": "shifts of the vibrations at Γ with pressure", "method": {"name": "harmonic modes at Γ, from force constants by perturbation theory in r²SCAN, in cells with 1% less and more volume, with the shape and atoms relaxed", "program": "The DFT code, with our own scripts for the modes and their slopes", "known_error": "In our tests on 14 insulators without moments, half of 62 measured slopes, all under 10 cm⁻¹ per GPa, were met within 0.4, and nine in ten within 1.1."}, "notes": ["A Grüneisen parameter is −d ln ν/d ln V, and a slope is that times the frequency over the bulk modulus, both at zero pressure and 0 K.", "In our tests, two codes' Grüneisen parameters differed by up to 0.15 for lines above 170 cm⁻¹, and mostly by up to 0.4 for those from 90 to 150, and none under 90 was compared. For a line near 90 cm⁻¹ that pressure softens fast, they were −5.9 and −4.4.", "Polar modes are taken at their transverse frequencies.", "The remaining notes are on the crystal's structure and ground state.", "In an intermetallic compound, boride, carbide or silicide of a transition metal, the gap in r²SCAN can be too wide as well as too narrow."], "values": {"highest_mode_slope_cm-1_per_GPa": 2.2, "highest_mode_gruneisen_parameter": 1.12, "least_gruneisen_parameter_of_modes_from_50_cm-1": 0.8, "modes": [{"frequency_cm-1": 166, "symmetry": "A", "allowed_in": "Raman", "gruneisen_parameter": 0.8, "slope_cm-1_per_GPa": 0.6, "kinetic_energy_and_motion": "Ru 99%"}, {"frequency_cm-1": 175, "symmetry": "E", "allowed_in": "Raman", "gruneisen_parameter": 0.87, "slope_cm-1_per_GPa": 0.7, "kinetic_energy_and_motion": "Ru 69%, Si 31%"}, {"frequency_cm-1": 202, "symmetry": "T", "allowed_in": "Raman and infrared", "gruneisen_parameter": 1.61, "slope_cm-1_per_GPa": 1.5, "kinetic_energy_and_motion": "Ru 76%, Si 24%"}, {"frequency_cm-1": 263, "symmetry": "T", "allowed_in": "Raman and infrared", "gruneisen_parameter": 0.87, "slope_cm-1_per_GPa": 1.0, "kinetic_energy_and_motion": "Ru 78%, Si 22%"}, {"frequency_cm-1": 305, "symmetry": "E", "allowed_in": "Raman", "gruneisen_parameter": 1.55, "slope_cm-1_per_GPa": 2.1, "kinetic_energy_and_motion": "Si 69%, Ru 31%; stretches Ru–Si"}, {"frequency_cm-1": 306, "symmetry": "T", "allowed_in": "Raman and infrared", "gruneisen_parameter": 1.47, "slope_cm-1_per_GPa": 2.0, "kinetic_energy_and_motion": "Si 67%, Ru 33%; stretches Ru–Si"}, {"frequency_cm-1": 318, "symmetry": "T", "allowed_in": "Raman and infrared", "gruneisen_parameter": 1.42, "slope_cm-1_per_GPa": 2.0, "kinetic_energy_and_motion": "Si 76%, Ru 24%; stretches Ru–Si"}, {"frequency_cm-1": 407, "symmetry": "A", "allowed_in": "Raman", "gruneisen_parameter": 1.02, "slope_cm-1_per_GPa": 1.9, "kinetic_energy_and_motion": "Si 99%; stretches Ru–Si"}, {"frequency_cm-1": 446, "symmetry": "T", "allowed_in": "Raman and infrared", "gruneisen_parameter": 1.12, "slope_cm-1_per_GPa": 2.2, "kinetic_energy_and_motion": "Si 90%; stretches Ru–Si"}], "bulk_modulus_GPa": 222}, "structure": {"cell": {"a": 4.705}, "sites": [["Ru", "4a", 0.1205, 0.1205, 0.1205], ["Si", "4a", 0.4123, 0.4123, 0.4123]], "relaxed_in": "r²SCAN", "starting_structure": "a calculated one from the Materials Project"}, "ground_state": {"method": "r²SCAN", "program": "dft", "energy_above_hull_meV_per_atom": 0, "magnetic_order": "none"}, "notes_on_the_results": {"notes": ["A separate calculation of its harmonic spectrum, by frozen waves, found no imaginary mode at its own wavevectors."]}, "run_times": {"this_property": ["r²SCAN relaxation in a fixed cell, 3 runs (8 atoms, 432 k-points, 3 steps): 24 to 32 s each on 4 vCPUs, summing to 84 s.", "r²SCAN DFPT Γ-point phonons with their ground state, 3 runs (8 atoms, 432 k-points): 47 to 65 s each on 16 vCPUs (AMD EPYC), summing to 2.7 min.", "Together these used 49 vCPU-minutes."]}}